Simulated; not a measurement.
{"formula": "BeS", "space_group": "F-43m", "property": "point defect", "of": {"defect": "interstitial H"}, "method": {"name": "r²SCAN supercell at one k-point, searched from several starting structures in PBEsol, corrected for its size, and set against HSE06's band edges", "program": "VASP 6.6.1, with our DFT code for the band edges and the permittivity, and pydefect 0.10.1 for the correction", "known_error": "Hydrogen's levels were 0.07 eV from measured ones on average in eight semiconductors, though in wide gaps it came out deep where a shallow state is also seen; formation energies were 0.5 eV off for Schottky and Frenkel pairs, nearly all in halides, and a like calculation of neutral oxygen vacancies was 0.8 eV off."}, "notes": ["Charges from +1 to −1 were calculated, in a supercell of 54 atoms whose images lie 10.3 Å apart. There, at one mean-value k-point, away from Γ, VASP relaxed eleven defect structures with PBEsol, and then, with r²SCAN, the best at each charge that the defect held. A relaxation stops, often at its first step in the second functional, once it is predicted to gain under 4 meV more in the first or 8 meV in the second, and that gain is counted. One that runs out of steps may have up to 50 meV left. The size correction (after Kumagai and Oba) uses a static permittivity of 7.1.", "H₂ is taken as no richer than at 1000 K and 1 bar, and all else is at 0 K. Steam and hydrogen's other gaseous compounds are counted only as solids at 0 K, so in a crystal that hydrogen reduces easily the true formation energy is higher.", "The remaining notes are on the crystal's structure and ground state.", "The gap in r²SCAN is typically 20 to 30% too narrow, by our tests."], "caution": "Some of these results are doubtful; see the notes after them.", "values": {"host_band_gap_eV": 4.09, "stable_charges": [1, -1], "transition_levels": [{"charges": "+1/-1", "above_valence_band_eV": 2.42, "below_conduction_band_eV": 1.67}], "formation_energy_with_fermi_level_at_valence_band_top_eV": {"+1": 0.62, "0": 3.38, "-1": 5.46}, "formation_energy_with_fermi_level_in_mid_gap_eV": 2.66, "growth_for_these_energies": {"favours_the_defect": "most", "chemical_potentials_from_elements_at_0_K_eV": {"H": -0.71}, "in_equilibrium_with": ["H₂ gas at 1000 K and 1 bar"]}, "capture_of_a_carrier": {"charge_before": -1, "captures": "hole", "zero_phonon_line_eV": 2.08, "relaxation_energy_eV": 1.23, "mean_phonon_energy_meV": 36, "huang_rhys_factor": 34.1, "classical_barrier_to_nonradiative_capture_eV": 0.15, "emission_peak_if_radiative_eV": 0.85, "emission_width_at_300_K_eV": 0.64}}, "structure": {"cell": {"a": 4.869}, "sites": [["Be", "4a", 0, 0, 0], ["S", "4c", 0.25, 0.25, 0.25]], "relaxed_in": "r²SCAN", "starting_structure": "a measured one from the Crystallography Open Database"}, "ground_state": {"method": "r²SCAN", "program": "our DFT code", "energy_above_hull_meV_per_atom": 0, "magnetic_order": "none"}, "notes_on_the_results": {"notes": ["Aligned by the mean electrostatic potential, HSE06's valence-band top lies 0.45 eV below r²SCAN's, and its conduction-band bottom 0.04 eV above r²SCAN's, whose gap is 3.60 eV with the supercell's settings. Unless it is said below, a deep level stays put while those edges move, so its depth changes by that edge's shift.", "The level (+1/−1) takes more than one electron at once (negative U), and there the charge 0 lies 0.34 eV higher.", "At a charge of +1, it has 1 S at 1.38 Å. At a charge of −1, it has 2 Be at 1.45 Å.", "At a charge of −1 the defect can capture a hole from the valence-band top, which frees 2.08 eV. The atoms then move, by 2.5 amu^½ Å in mass-weighted distance, and give 1.23 eV to phonons, so the emission peaks at 0.85 eV. Of that relaxation, 0.12 eV is the correction for the cell's size, mostly for the ions' polarisation beyond it. The motion and its forces are only those within the cell. By the forces that set off that motion, the phonons' mean energy is 36 meV, and so the Huang–Rhys factor is 34. That makes the band 0.50 eV wide at half its height in the cold, and 0.64 eV at 300 K. The two states' parabolas cross 0.15 eV up, which is the classical barrier to capture without light. Any error in HSE06's gap passes into these energies. This capture is at the level (0/−1), 2.08 eV above the valence-band top and 2.01 eV below the conduction-band bottom. That isn't among the levels above, since the state at a charge of 0 misses being stable by 0.34 eV where it comes nearest. In that state, with one unpaired electron and 53% of the atoms' spin on one H, it has 4 Be at 1.93 to 2.22 Å and 1 S at 2.29 Å. Stiff modes rule the phonons' mean energy, so the Huang–Rhys factor is a lower bound. In our tests in GaN, this method's emission peaks were 0.15 to 0.9 eV too low.", "Only the nearest neighbours are listed, so longer bonds may be left out. HSE06 often makes so wide a gap too narrow, by a few tenths of an eV or, in the widest, by over 2 eV, so levels may lie further from one edge or both than is given, and one just inside the true gap may be missed. The edges' error also passes into the formation energies of charged states, and of those with a shallow or localised carrier."]}, "run_times": {"this_property": ["Our DFT code, r²SCAN single point (2 atoms, 7×7×7 k-mesh): 1 s on 4 vCPUs (Intel Xeon).", "Our DFT code, HSE06 single point with band energies (2 atoms, 6×6×6 k-mesh, bands at 2 k-points): 3 s on 16 vCPUs (AMD EPYC).", "Our DFT code, r²SCAN single point with band energies (2 atoms, 9×9×9 k-mesh, bands at 4 k-points): 2 s on 4 vCPUs (AMD EPYC).", "Our DFT code, r²SCAN DFPT Γ-point phonons, permittivity and Born charges with their ground state (2 atoms, 7×7×7 k-mesh, 8×8×8 k-mesh for the field's response in a reduced basis): 19 s on 4 vCPUs (AMD EPYC).", "pydefect, finite-size charge corrections, 12 runs: 2 to 3 s each on 4 vCPUs (AMD EPYC), summing to 29 s.", "Its runs, timed or not, include those on the perfect crystal, and any on an element, but not those behind its hull of competing phases."]}}